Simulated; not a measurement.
{"material": "amorphous SiO₂/largely crystalline HfO₂ with an oxide layer of 75% Ga and 25% Nb", "family": "dipole layers between amorphous silica and largely crystalline hafnia", "design": {"dopant": "Nb", "codopant": "Ga", "share": 75}, "added_cations_1e14_per_cm2": {"Ga": 5.44, "Nb": 1.81}, "method": "Learned potentials made this structure. NEP89 quenched the two films, and PET-MAD relaxed them, and then, with every mass set to 25 u, melted the middle of the stack at 5000 K, held it at 3200 K for 4.5 ps, cooled it to 1400 K in 9 ps and then to 100 K, and relaxed it. r²SCAN at 500 eV (PAW, Γ point, dipole correction) then relaxed it for up to 12 steps, towards 0.12 eV/Å. Atoms tagged 0 stayed where the potentials put them, and those tagged 2 moved as one body. The undoped stacks' and crystalline oxides' values were calculated beforehand in the DFT code, with the same PAW files. A threshold shift is the vacuum step of a blank, which is the same stack with a layer of HfO₂, less this stack's.", "check_against_measurements": "This method missed its check: for six elements, differences between mean shifts were 0.32 V off, where 0.25 was allowed and predicting no change gives 0.44. That supports a large change's direction, and not its size. The other quantities are unchecked. No measured shift was compared for Ga. No measured shift was compared for Nb.", "limits": "There is no silicon channel, gate metal or fixed charge, and the layer was put at the interface by hand. The potentials have no explicit long-range electrostatics. PET-MAD's energies favour large dipoles more than r²SCAN's do, so it probably exaggerates differences between layers. The slab's free faces can set its gap. The melt's height is fixed by an assumed volume for each oxide, which the added thickness mostly repeats.", "note": "This is one small glass. Its step scatters from glass to glass by 0.6 to 1.2 V, depending on the layer, so only the mean of many is a prediction. A state's shares are as the DFT code divides it among the atoms, and another division would give other shares.", "zero_of_the_shifts": "The blank only adds HfO₂ to HfO₂, which should shift nothing, yet its vacuum step lies 0.26 ± 0.05 V from that of the stack with no layer, for an unknown cause. So the zero of these shifts is unsure by about that much, and those from the blank were mostly more negative than the measured ones.", "threshold_shift_of_all_cells_V": {"mean": 0.107, "standard_error": 0.062, "cells": 126, "mean_from_the_stack_with_no_layer": 0.369}, "r2SCAN": {"vacuum_step_hafnia_less_silica_eV": -1.566, "slab_gap_eV": 3.872, "highest_filled_state_shares": {"Si": 0.0, "O": 0.94, "Hf": 0.04, "Ga": 0.02, "Nb": 0.0}, "lowest_empty_state_shares": {"Si": 0.01, "O": 0.41, "Hf": 0.06, "Ga": 0.13, "Nb": 0.39}, "threshold_shift_V": 0.038, "largest_force_left_eV_per_angstrom": 0.11, "dopants": {"Ga": {"effective_coordination_number": 4.18, "oxygen_bond_angstrom": 1.878, "share_of_its_oxygens_on_Si": 0.18, "share_of_its_oxygens_on_Hf": 0.77}, "Nb": {"effective_coordination_number": 4.1, "oxygen_bond_angstrom": 1.874, "share_of_its_oxygens_on_Si": 0.11, "share_of_its_oxygens_on_Hf": 0.67}}, "Si_O_Si_bridges": 44, "oxygens_on_one_Si": 8, "O_O_bonds": 0}, "structure_from_the_learned_potentials": {"cell_angstrom": [10.5, 10.5, 29.0], "elements": "Si O O O O O O O O O Si O Si O O Si Si Si O O O O Si O O O O O Si O O Si O O O Si Si O O O O O O O O Si O Si O O Si Si Si O Si Si Si Si O O Si O O Si O O O Si O O Si O O O Hf Hf Hf O O Hf Hf O O O O Hf O O O Hf O O Hf O O O Hf O O Hf Hf Hf O Hf O O O O Hf O Hf O O O Hf Hf O O O O Hf O Hf O Hf O O O O Hf O O O O O O O Hf O O O O Hf Hf Ga Ga O O Nb O Ga O O O O Ga O O O Nb Ga O Ga O O O", "tags": "1011111110001011000010010010010011111100010010001011111110001100110001112112111111112222111212121212212112212222211121222121221212221121112112221111111111111111111111", "positions_angstrom": [[7.797, 4.066, 12.651], [1.604, 3.578, 8.665], [9.136, 1.332, 9.875], [1.956, 2.327, 11.061], [8.146, 5.478, 12.004], [8.008, 9.566, 9.715], [7.678, 10.085, 12.262], [3.97, 3.419, 12.069], [5.533, 9.595, 10.616], [5.848, 6.997, 9.028], [1.526, 3.075, 7.132], [8.261, 9.441, 5.401], [9.351, 2.267, 11.182], [1.726, 1.472, 7.067], [9.599, 7.592, 11.953], [0.452, 8.457, 12.006], [8.939, 3.014, 6.047], [4.393, 4.19, 7.074], [9.164, 0.213, 7.524], [5.529, 4.785, 6.016], [4.201, 1.255, 10.467], [5.599, 0.946, 6.23], [9.341, 0.075, 5.906], [0.465, 9.187, 13.455], [7.541, 5.536, 7.585], [2.897, 3.779, 6.469], [6.4, 7.974, 14.53], [0.413, 10.182, 5.645], [8.28, 0.438, 8.845], [1.708, 7.41, 11.986], [4.138, 5.215, 8.307], [7.196, 8.347, 6.033], [10.228, 3.501, 10.578], [7.038, 7.751, 11.497], [0.505, 9.38, 10.649], [10.263, 9.454, 14.892], [1.56, 8.967, 9.441], [6.246, 4.06, 13.107], [1.435, 9.415, 7.885], [3.192, 10.084, 5.996], [8.231, 4.339, 5.344], [9.965, 1.753, 12.588], [5.116, 2.912, 7.77], [6.744, 0.899, 8.559], [8.504, 6.677, 9.671], [7.1, 5.345, 6.026], [7.702, 2.66, 7.071], [7.386, 6.855, 8.529], [2.939, 9.487, 10.096], [7.171, 6.848, 5.346], [1.295, 3.58, 10.262], [4.809, 5.919, 9.59], [3.405, 1.952, 11.716], [5.544, 4.9, 10.621], [4.32, 10.268, 9.827], [8.364, 6.845, 11.267], [7.055, 9.313, 10.995], [1.708, 10.411, 6.628], [7.702, 8.119, 7.563], [9.097, 1.572, 5.255], [5.06, 4.553, 12.137], [4.505, 5.918, 12.832], [4.488, 10.1, 8.225], [6.295, 1.896, 7.368], [1.462, 7.334, 9.394], [3.462, 1.113, 13.097], [5.653, 8.899, 6.051], [4.717, 10.113, 6.616], [10.487, 3.394, 6.558], [1.802, 5.019, 10.799], [2.146, 6.57, 10.66], [3.728, 6.736, 10.434], [4.677, 6.005, 23.744], [1.218, 7.698, 18.226], [4.874, 9.565, 17.783], [6.116, 9.508, 22.218], [7.55, 7.122, 16.135], [0.996, 2.263, 20.155], [6.553, 7.939, 17.705], [7.483, 0.88, 19.51], [10.334, 6.162, 18.359], [6.667, 9.52, 20.0], [6.219, 2.455, 20.014], [6.296, 6.065, 20.118], [2.235, 6.007, 23.693], [0.865, 2.508, 22.212], [9.928, 9.507, 23.744], [5.001, 0.758, 21.926], [3.752, 9.492, 19.634], [4.631, 2.938, 17.956], [1.362, 0.747, 18.061], [10.25, 7.758, 21.93], [9.917, 2.424, 14.505], [5.002, 7.756, 21.931], [6.323, 4.137, 17.912], [10.251, 4.258, 21.928], [0.21, 9.531, 18.315], [2.235, 2.508, 23.686], [0.706, 8.955, 16.15], [8.781, 4.256, 23.321], [6.118, 2.507, 22.223], [10.43, 2.28, 18.508], [9.928, 6.007, 23.744], [7.48, 7.635, 19.574], [3.301, 2.936, 19.488], [5.001, 4.256, 21.93], [2.277, 0.755, 21.731], [9.003, 6.059, 16.837], [0.866, 6.008, 22.218], [2.235, 9.511, 23.691], [3.529, 4.255, 23.318], [7.486, 2.51, 23.7], [7.529, 4.253, 21.737], [6.391, 0.355, 14.485], [7.332, 4.318, 19.639], [2.734, 7.637, 19.616], [7.529, 0.763, 21.737], [6.704, 0.386, 17.68], [7.528, 7.757, 21.736], [4.676, 9.506, 23.742], [3.529, 0.756, 23.316], [4.354, 9.027, 13.14], [6.115, 6.006, 22.22], [8.644, 2.798, 19.248], [3.53, 7.756, 23.32], [7.486, 9.511, 23.691], [0.131, 2.77, 16.538], [2.279, 4.259, 21.732], [1.16, 9.566, 20.061], [8.78, 7.757, 23.32], [9.929, 2.506, 23.741], [10.25, 0.757, 21.926], [4.222, 0.996, 18.245], [3.523, 5.869, 19.441], [4.676, 2.505, 23.745], [5.459, 2.558, 16.063], [8.731, 5.772, 19.523], [2.65, 0.849, 19.635], [7.486, 6.008, 23.693], [9.327, 0.448, 18.754], [1.044, 6.078, 20.151], [2.278, 7.757, 21.736], [0.866, 9.507, 22.216], [8.782, 0.757, 23.321], [7.416, 9.438, 13.902], [2.147, 7.643, 16.457], [9.853, 0.477, 15.104], [1.183, 5.993, 16.39], [4.637, 7.431, 13.914], [7.899, 2.901, 11.543], [6.758, 1.229, 16.045], [8.736, 3.908, 13.925], [3.193, 3.758, 16.797], [8.087, 2.503, 15.911], [0.85, 4.27, 18.364], [4.474, 0.111, 14.206], [6.531, 5.587, 15.518], [9.246, 8.148, 18.712], [3.23, 7.251, 15.023], [1.49, 4.141, 16.227], [6.838, 3.902, 16.029], [1.143, 3.617, 14.487], [2.318, 4.522, 19.801], [3.557, 8.025, 17.619], [8.778, 8.654, 14.99], [4.348, 10.016, 15.936]]}, "structure_after_r2SCAN": {"cell_angstrom": [10.5, 10.5, 29.0], "elements": "Si O O O O O O O O O Si O Si O O Si Si Si O O O O Si O O O O O Si O O Si O O O Si Si O O O O O O O O Si O Si O O Si Si Si O Si Si Si Si O O Si O O Si O O O Si O O Si O O O Hf Hf Hf O O Hf Hf O O O O Hf O O O Hf O O Hf O O O Hf O O Hf Hf Hf O Hf O O O O Hf O Hf O O O Hf Hf O O O O Hf O Hf O Hf O O O O Hf O O O O O O O Hf O O O O Hf Hf Ga Ga O O Nb O Ga O O O O Ga O O O Nb Ga O Ga O O O", "tags": "1011111110001011000010010010010011111100010010001011111110001100110001112112111111112222111212121212212112212222211121222121221212221121112112221111111111111111111111", "positions_angstrom": [[7.646, 4.155, 12.538], [1.604, 3.578, 8.665], [9.116, 1.408, 9.811], [1.781, 2.345, 11.037], [7.746, 5.611, 11.93], [8.003, 9.598, 9.728], [7.635, 10.267, 12.238], [3.878, 3.236, 12.147], [5.48, 9.752, 10.658], [5.848, 6.997, 9.028], [1.526, 3.075, 7.132], [8.261, 9.441, 5.401], [9.252, 2.396, 11.078], [1.726, 1.472, 7.067], [9.542, 7.521, 11.981], [0.357, 8.45, 11.956], [8.939, 3.014, 6.047], [4.393, 4.19, 7.074], [9.164, 0.213, 7.524], [5.529, 4.785, 6.016], [4.001, 1.289, 10.347], [5.599, 0.946, 6.23], [9.341, 0.075, 5.906], [0.294, 9.29, 13.34], [7.541, 5.536, 7.585], [2.897, 3.779, 6.469], [6.264, 8.107, 14.392], [0.413, 10.182, 5.645], [8.28, 0.438, 8.845], [1.629, 7.424, 11.971], [4.138, 5.215, 8.307], [7.196, 8.347, 6.033], [10.136, 3.642, 10.496], [6.988, 7.918, 11.489], [0.417, 9.339, 10.58], [10.055, 9.589, 14.746], [1.521, 8.933, 9.421], [6.13, 3.998, 13.116], [1.435, 9.415, 7.885], [3.192, 10.084, 5.996], [8.231, 4.339, 5.344], [9.82, 1.856, 12.482], [5.116, 2.912, 7.77], [6.744, 0.899, 8.559], [8.486, 6.728, 9.684], [7.1, 5.345, 6.026], [7.702, 2.66, 7.071], [7.386, 6.855, 8.529], [2.897, 9.442, 10.09], [7.171, 6.848, 5.346], [1.22, 3.634, 10.236], [4.78, 5.927, 9.597], [3.204, 1.863, 11.652], [5.373, 4.824, 10.64], [4.24, 10.285, 9.806], [8.246, 6.936, 11.261], [7.01, 9.462, 10.991], [1.708, 10.411, 6.628], [7.702, 8.119, 7.563], [9.097, 1.572, 5.255], [4.894, 4.434, 12.147], [4.256, 5.749, 12.848], [4.488, 10.1, 8.225], [6.295, 1.896, 7.368], [1.436, 7.302, 9.378], [3.158, 0.874, 12.917], [5.653, 8.899, 6.051], [4.717, 10.113, 6.616], [10.487, 3.394, 6.558], [1.814, 5.023, 10.81], [2.13, 6.583, 10.666], [3.707, 6.776, 10.424], [4.145, 6.195, 23.522], [0.792, 7.855, 18.03], [4.477, 9.679, 17.7], [5.584, 9.698, 21.995], [7.262, 7.308, 16.01], [0.503, 2.47, 19.944], [6.161, 8.103, 17.514], [7.034, 1.075, 19.286], [9.911, 6.328, 18.128], [6.162, 9.696, 19.742], [5.702, 2.658, 19.747], [5.838, 6.262, 19.885], [1.703, 6.197, 23.47], [0.333, 2.697, 21.99], [9.396, 9.696, 23.522], [4.469, 0.948, 21.704], [3.247, 9.659, 19.512], [4.27, 3.019, 17.856], [0.894, 0.927, 17.849], [9.718, 7.947, 21.707], [9.686, 2.553, 14.363], [4.47, 7.946, 21.708], [5.926, 4.326, 17.665], [9.719, 4.448, 21.706], [-0.224, 9.692, 18.06], [1.703, 2.697, 23.463], [0.535, 9.118, 15.972], [8.25, 4.445, 23.099], [5.587, 2.696, 22.0], [9.95, 2.423, 18.301], [9.396, 6.196, 23.521], [7.051, 7.801, 19.365], [2.87, 3.04, 19.348], [4.469, 4.445, 21.707], [1.745, 0.944, 21.508], [8.574, 6.026, 16.61], [0.334, 6.197, 21.996], [1.703, 9.7, 23.468], [2.997, 4.444, 23.096], [6.954, 2.699, 23.478], [6.997, 4.442, 21.515], [6.006, 0.396, 14.336], [6.885, 4.518, 19.398], [2.255, 7.765, 19.459], [6.997, 0.952, 21.515], [6.249, 0.656, 17.48], [6.996, 7.946, 21.514], [4.144, 9.696, 23.519], [2.997, 0.945, 23.093], [4.125, 8.743, 13.184], [5.584, 6.195, 21.997], [8.171, 2.947, 19.075], [2.998, 7.945, 23.097], [6.954, 9.7, 23.468], [-0.338, 3.027, 16.382], [1.747, 4.448, 21.509], [0.619, 9.742, 19.844], [8.248, 7.946, 23.098], [9.398, 2.695, 23.519], [9.718, 0.946, 21.704], [3.748, 1.102, 18.052], [3.033, 5.991, 19.354], [4.145, 2.694, 23.522], [4.975, 2.736, 15.885], [8.274, 5.966, 19.298], [2.174, 0.995, 19.432], [6.954, 6.198, 23.47], [8.86, 0.59, 18.532], [0.522, 6.279, 19.94], [1.746, 7.946, 21.513], [0.334, 9.697, 21.994], [8.25, 0.946, 23.098], [7.208, 9.592, 13.83], [1.869, 7.737, 16.315], [9.612, 0.6, 14.996], [0.789, 6.15, 16.206], [4.526, 7.182, 14.015], [7.787, 3.031, 11.391], [6.298, 1.441, 15.793], [8.706, 4.121, 13.714], [2.808, 3.937, 16.775], [7.598, 2.728, 15.558], [0.449, 4.427, 18.197], [4.148, -0.097, 14.065], [6.004, 5.872, 15.305], [8.779, 8.276, 18.32], [3.087, 7.067, 15.096], [1.146, 4.3, 16.111], [6.31, 4.112, 15.756], [0.966, 3.623, 14.402], [1.852, 4.613, 19.593], [3.194, 8.114, 17.564], [8.588, 8.784, 14.92], [3.985, 9.997, 15.833]]}, "run_times": ["melt and quench of 2 cells with the learned potential PET-MAD, 64 runs (166 atoms): 2,062 to 4,913 s each on 4 vCPUs (AMD EPYC, Intel Xeon).", "r²SCAN relaxation, 128 runs (166 atoms): 105 to 1,262 s each on 16 vCPUs (AMD EPYC, Intel Xeon).", "HSE06 single point, 4 runs (166 atoms): 441 to 734 s each on 16 vCPUs (AMD EPYC)."]}